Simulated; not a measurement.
{"formula": "RbNbH2Cl8", "space_group": "P-1", "property": "refractive index and optical absorption", "method": {"name": "r²SCAN+rVV10 by independent particles, moved to HSE06's gap, without excitons, local fields, phonons or spin–orbit coupling", "program": "dft", "known_error": "In our tests on 54 crystals with direct gaps over 1.2 eV, it missed the refractive index measured below the gap by 3% on average, while Abbe numbers were about a quarter too high, and absorption near the edge was often only half the measured."}, "notes": ["The onsets share the error of HSE06's gap. We have no test on such crystals, and in our tests on other compounds of early transition metals HSE06 was usually wider than the measured gap, mostly an edge of absorption, by 0.4 to 1.0 eV.", "Coordinates of k are in the reciprocal axes of the conventional cell.", "The remaining notes are on the crystal's structure and ground state.", "The gap of a halide in r²SCAN+rVV10 is typically 25 to 35% too narrow, by our tests."], "caution": "The crystal's structure or ground state is in some doubt; see the notes after the results.", "values": {"refractive_index_at_long_wavelengths": 1.86, "electronic_permittivity": 3.47, "refractive_index_at_589_nm": 1.95, "refractive_index_at_589_nm_by_polarisation": {"at 51° from b": 1.93, "at 34° from a": 1.95, "at 32° from c": 1.99}, "birefringence_at_long_wavelengths": 0.056, "birefringence_at_589_nm": 0.058, "abbe_number": 12, "onset_of_direct_absorption_at_1_per_μm_eV": 3.48, "onset_above_band_gap_eV": 0.07, "onset_of_direct_absorption_at_10_per_μm_eV": 3.61, "direct_absorption_at_589_nm_per_μm": 0, "efficiency_of_an_ideal_solar_cell_0.5_μm_thick_by_direct_absorption_percent": 1.3}, "structure": {"cell": {"a": 6.168, "b": 6.567, "c": 8.088, "alpha": 75.25, "beta": 77.8, "gamma": 85.82}, "sites": [["Rb", "1a", 0, 0, 0], ["Nb", "1g", 0, 0.5, 0.5], ["H", "2i", 0.43, 0.2905, 0.1891], ["Cl", "2i", 0.0569, 0.5261, 0.7748], ["Cl", "2i", 0.1799, 0.8231, 0.3684], ["Cl", "2i", 0.3427, 0.314, 0.4582], ["Cl", "2i", 0.4863, 0.2331, 0.0423]], "relaxed_in": "r²SCAN+rVV10", "starting_structure": "a calculated one from the Alexandria database"}, "ground_state": {"method": "r²SCAN+rVV10", "program": "dft", "energy_above_hull_meV_per_atom": 27, "magnetic_order": "none"}, "notes_on_the_results": {"notes": ["Every transition is moved up by 0.84 eV, which makes the least direct gap 3.47 eV, as in HSE06. The band gap in HSE06 is 3.41 eV, and without phonons nothing is absorbed between the two.", "The transition across r²SCAN+rVV10's least direct gap, at the zone-boundary point k = (0.5, 0.5, 0.5), is forbidden or nearly so: its Kane energy 2|p|²/m is under 0.01 eV. The first transition at that point whose mean Kane energy is 1 eV or more lies 0.84 eV higher.", "Some polarisation reaches 1 per μm at 3.47 eV, and at 3.56 eV all of them do, a spread of 0.09 eV. The first polarisation lies at 24° from a and the last at 15° from c, 82° apart.", "Up to 10 eV, the mean ε₂, smoothed by 0.1 eV, has peaks of 6.6 at 4.3 eV, 0.55 at 5.6 eV, 2.8 at 7.0 eV and 3.8 at 8.5 eV.", "The remaining notes are on the crystal's structure and ground state.", "The crystal's strongest bonds, judged by their lengths, formed layers before its relaxation, and now form a three-dimensional network."]}, "run_times": {"this_property": ["HSE06 single point with band energies (12 atoms, 32 k-points, bands at 8 k-points): 9 s on 16 vCPUs (AMD EPYC).", "r²SCAN+rVV10 single point with independent-particle optics (12 atoms, 60 k-points, 102 bands, k·p interpolation between the k-points): 12 s on 16 vCPUs (AMD EPYC).", "r²SCAN+rVV10 single point with independent-particle optics (12 atoms, 60 k-points, 1 k-point for the optics, 30 empty bands): 9 s on 16 vCPUs (AMD EPYC).", "Together these used 8.0 vCPU-minutes."]}}